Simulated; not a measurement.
{"formula": "Y3Ga5O12", "space_group": "Ia-3d", "property": "the electronic and static permittivities, Born charges and optical vibrations at Γ", "method": {"name": "the dielectric response, starting from the crystal as relaxed in PBE", "program": "our DFT code", "run_in": "PBE", "as_run": ["Our DFT code calculated the response to a field and the vibrations at Γ by perturbation theory in PBE, for the relaxed crystal."], "by_quantity": ["birefringence: PBE, of the electrons alone, at long wavelengths; in size", "refractive index: PBE, of the electrons alone, at long wavelengths"], "in_general": "Perturbation theory gives the electronic permittivity and, except in most magnets, the Born charges. Where it can't take the ground state's functional, another stands in. Harmonic vibrations give the ions' part. Against measurements, r²SCAN's electronic permittivity was typically 5% off (HSE06's 2%), at worst 31% high or 66% low, and the top frequency 3%. Across 120 crystals, r²SCAN's static permittivity was typically 4% off below 20, and 21% above. Our DFT code gives the electrons' response and force constants. A repeat uses VASP. Our own scripts take slopes where runs give only forces or Berry phases, impose symmetry and sum rules, find the modes, and apply Gonze and Lee's formulas."}, "notes": ["Our DFT code calculated the response to a field and the vibrations at Γ by perturbation theory in PBE, for the relaxed crystal."], "values": {"electronic_permittivity": 4.18, "static_permittivity": 14.3, "refractive_index": 2.044, "birefringence": 0, "lowest_optical_vibration_at_Γ_in_cm⁻¹": 96, "highest_vibration_at_Γ_without_the_longitudinal_shift_in_cm⁻¹": 705, "highest_vibration_at_Γ_with_the_longitudinal_shift_in_cm⁻¹": 705}, "structure": {"cell": {"a": 12.412}, "sites": [["Y", "24c", 0.125, 0, 0.25], ["Ga", "16a", 0, 0, 0], ["Ga", "24d", 0.375, 0, 0.25], ["O", "96h", 0.0267, 0.0554, 0.6505]], "relaxed_in": "PBE", "starting_structure": "a measured one from the Crystallography Open Database"}, "notes_on_the_results": {"notes": ["Electronic permittivity ε∞, with the ions held: 4.18. Well below the gap and above the vibrations, the mean gives a refractive index of 2.044.", "Born charges in e, as means over directions: Y +3.80, Ga1 +3.36, Ga2 +2.78 (principal values +2.59, +2.59 and +3.17), O −2.21 (principal values −2.56, −2.07 and −1.98).", "Static permittivity, with the ions free and the cell held: 14.3. Of the 10.2 that the ions add to the mean, 3.76 comes from the vibration at 304 cm⁻¹ (kinetic energy 45% O, 30% Ga and 24% Y), 1.41 from that at 351 cm⁻¹ (64% O and 35% Ga) and 0.88 from that at 134 cm⁻¹ (71% Y and 24% Ga). The lowest vibration that adds 0.1 or more is at 96 cm⁻¹ (65% Y, 24% Ga and 11% O), and adds 0.13. The polar vibrations' mean frequency, weighted by what each adds and taken over inverse squares, is 224 cm⁻¹.", "Optical vibrations at Γ, without the longitudinal shift, run from 96 to 705 cm⁻¹, and number 237. The lowest one's kinetic energy is 65% Y, 24% Ga and 11% O, and the highest one's 89% O and 10% Ga. With the field that a long polar wave brings, the polar vibrations reach 674 cm⁻¹ at most, so the highest frequency is still the 705 of one that isn't polar."]}, "run_times": {"this_calculation": ["Our DFT code, PBE DFPT Γ-point phonons, permittivity and Born charges with their ground state (80 atoms, 3×3×3 k-mesh, 4×4×4 k-mesh for the field's response in a reduced basis): 34 min on 32 vCPUs (Intel Xeon)."]}}